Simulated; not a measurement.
{"formula": "Cs2GeTeS2", "space_group": "C2/m", "property": "refractive index and optical absorption", "method": {"name": "r²SCAN+rVV10 by independent particles, moved to HSE06's gap, without excitons, local fields, phonons or spin–orbit coupling", "program": "dft", "known_error": "In our tests on 54 crystals with direct gaps over 1.2 eV, it missed the refractive index measured below the gap by 3% on average, while Abbe numbers were about a quarter too high, and absorption near the edge was often only half the measured."}, "notes": ["If p, d or f levels of Te form a band edge, spin–orbit coupling mixes them, which can brighten a weak or forbidden transition, though not one that parity forbids, and can shrink the spread between polarisations.", "The onsets share the error of HSE06's gap. In our tests on 150 semiconductors to which it gave 1 to 4 eV, HSE06 missed the measured gap by 0.3 eV on average, and was up to about 1 eV too narrow in ionic ones.", "Coordinates of k are in the reciprocal axes of the conventional cell.", "The remaining notes are on the crystal's structure and ground state.", "The gap in r²SCAN+rVV10 is typically 20 to 30% too narrow, by our tests."], "caution": "Some of these results are doubtful; see the notes after them.", "values": {"refractive_index_at_long_wavelengths": 2.08, "electronic_permittivity": 4.33, "refractive_index_at_589_nm": 2.2, "refractive_index_at_589_nm_by_polarisation": {"along b": 2.02, "at 45° from a": 2.17, "at 10° from c": 2.38}, "birefringence_at_long_wavelengths": 0.26, "birefringence_at_589_nm": 0.362, "abbe_number": null, "onset_of_direct_absorption_at_1_per_μm_eV": 2.86, "onset_above_band_gap_eV": 0.34, "onset_of_direct_absorption_at_10_per_μm_eV": 3.54, "direct_absorption_at_589_nm_per_μm": 0, "efficiency_of_an_ideal_solar_cell_0.5_μm_thick_by_direct_absorption_percent": 6.1}, "structure": {"cell": {"a": 14.049, "b": 7.428, "c": 10.291, "beta": 124.83}, "sites": [["Cs", "4i", 0.0694, 0, 0.3542], ["Cs", "4i", 0.267, 0, 0.1474], ["Ge", "4i", 0.3872, 0, 0.8229], ["Te", "4i", 0.4034, 0, 0.591], ["S", "4g", 0, 0.2736, 0], ["S", "4i", 0.2157, 0, 0.7732]], "relaxed_in": "r²SCAN+rVV10", "starting_structure": "a calculated one, made by putting other elements into a structure from the Materials Project or the Crystallography Open Database and relaxing it with the learned potential PET-OMat"}, "ground_state": {"method": "r²SCAN+rVV10", "program": "dft", "energy_above_hull_meV_per_atom": 10, "magnetic_order": "none"}, "notes_on_the_results": {"notes": ["Every transition is moved up by 0.59 eV, which makes the least direct gap 2.65 eV, as in HSE06. The band gap in HSE06 is 2.52 eV, and without phonons nothing is absorbed between the two.", "The transition across r²SCAN+rVV10's least direct gap, at a point near k = (0.66, 0, 0.08), is weak: its Kane energy 2|p|²/m is 0.03 eV, as a mean over polarisations. The first transition at that point whose mean Kane energy is 1 eV or more lies 1.85 eV higher.", "Some polarisation reaches 1 per μm at 2.84 eV, and at 3.08 eV all of them do, a spread of 0.24 eV. The first polarisation lies at 8° from a and the last along b, 90° apart.", "Up to 10 eV, the mean ε₂, smoothed by 0.1 eV, has peaks of 3.2 at 3.9 eV and 7.3 at 7.0 eV.", "The mean index rises by 0.1141 from 656 to 486 nm, for an Abbe number of 10.5, which doesn't count, since the crystal absorbs at or near those wavelengths.", "Sunlight (AM1.5G) offers 6.0 mA/cm² above the band gap of 2.52 eV, of which a film 500 nm thick on a mirror, with no reflection at its front, absorbs 3.0 by direct transitions. With only the radiative loss of a perfect absorber with that gap, a film's efficiency would be 6.1%.", "Spin–orbit coupling, which is left out, narrows the least direct gap by 0.11 eV, and may move the onsets by as much."]}, "run_times": {"this_property": ["HSE06 single point with band energies (12 atoms, 3×3×3 k-mesh, bands at 6 k-points): 37 s on 16 vCPUs (Intel Xeon).", "r²SCAN+rVV10 single point with independent-particle optics (12 atoms, 45 k-points, 135 bands, k·p interpolation between the k-points): 2.2 min on 4 vCPUs (Intel Xeon).", "r²SCAN+rVV10 single point with independent-particle optics (12 atoms, 45 k-points, 1 k-point for the optics, 26 empty bands): 69 s on 4 vCPUs (Intel Xeon).", "Together these used 23 vCPU-minutes."]}}